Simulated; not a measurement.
{"formula": "Zr2PtAuAl2", "space_group": "P-6m2", "property": "Bader charges", "method": {"name": "r²SCAN, with Bader's analysis of the density", "program": "our DFT code", "known_error": "In our tests on over 100 crystals, our DFT code's and VASP's mean charges of an element differed by 0.01 e in the median, and by about 0.3 e at most, in perchlorates, where our DFT code's match a calculation with all the electrons."}, "notes": ["Sites are numbered by element in the order of the structure's list, and are given only where an element's atoms differ by 0.05 e or more.", "A Bader charge is not an oxidation state: in a salt it's usually smaller, and in an alloy it also counts how the atoms share the space.", "Our own script averages the atoms' charges, and gives any maximum of the density on a bond between two like atoms of a non-metal or metalloid to those atoms.", "Electrons between the atoms, as in an electride, count as an atom's unless the density has a maximum there.", "The values leave out spin–orbit coupling.", "The remaining notes are on the crystal's structure and ground state.", "r²SCAN can give a metal moments that are too large, or that the real one lacks, and can choose the wrong order."], "caution": "The crystal's structure or ground state is in some doubt; see the notes after the results.", "structure": {"cell": {"a": 4.435, "c": 6.334}, "sites": [["Zr", "2g", 0, 0, 0.2417], ["Pt", "1c", "1/3", "2/3", 0], ["Au", "1f", "2/3", "1/3", 0.5], ["Al", "1d", "1/3", "2/3", 0.5], ["Al", "1e", "2/3", "1/3", 0]], "relaxed_in": "r²SCAN", "starting_structure": "a calculated one from the Open Quantum Materials Database"}, "values": {"mean_charges_e": {"Zr": 1.56, "Pt": -3.19, "Au": -2.77, "Al": 1.42}, "charges_of_unlike_sites_e": {"Al1": 1.38, "Al2": 1.46}, "mean_basin_volumes_Å3": {"Zr": 14.4, "Pt": 30.9, "Au": 30.0, "Al": 9.1}}, "ground_state": {"method": "r²SCAN", "program": "our DFT code", "energy_above_hull_meV_per_atom": 110, "magnetic_order": "ferromagnetic", "kind_of_order_is_decided_in_this_method": false}, "notes_on_the_results": {"notes": ["The remaining notes are on the crystal's structure and ground state.", "The magnetic order is undecided, since the lowest states are too close to rank with confidence."]}, "run_times": {"this_property": ["Our DFT code, r²SCAN single point with Bader charges (6 atoms, 1,152 k-points, spin-polarised): 98 s on 4 vCPUs (Intel Xeon)."]}}